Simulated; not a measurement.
{"formula": "Nb3Al", "space_group": "Pm-3n", "property": "electric field gradients and quadrupole couplings", "method": {"name": "r²SCAN", "program": "dft", "known_error": "In our tests on 74 crystals, 83 quadrupole couplings of various elements lay typically 10% from the measured ones, and within 25% four times in five, though small ones can be far off."}, "notes": ["The gradients are for atoms at rest. Vzz is the tensor's principal value of largest size. A coupling is the size of eQVzz/h, for the isotope's tabulated quadrupole moment Q (Stone, IAEA, INDC(NDS)-0833, 2021)."], "structure": {"cell": {"a": 5.184}, "sites": [["Nb", "6c", 0.25, 0, 0.5], ["Al", "2a", 0, 0, 0]], "relaxed_in": "r²SCAN", "starting_structure": "a calculated one from the Materials Project"}, "values": {"sites": {"Nb": {"Vzz_1e21_V_per_m2": 14.5, "asymmetry": 0.0, "Vzz_axis": "along ⟨100⟩ (towards a neighbouring Nb)", "isotope": "93Nb", "quadrupole_coupling_size_MHz": 112, "highest_NQR_line_MHz": 18.7}, "Al": {"Vzz_1e21_V_per_m2": 0.0}}}, "ground_state": {"method": "r²SCAN", "program": "dft", "energy_above_hull_meV_per_atom": 37, "magnetic_order": "none"}, "notes_on_the_results": {"notes": ["By Löwdin's projections, Nb's d orbitals hold 4.36 electrons, and dxy + dx²−y² − (dxz + dyz)/2 − dz² is −0.12, with z along the axis of Vzz. These counts move charge from anions to cations, so they compare only between sites with like neighbours, and to about 0.03 electron. A positive imbalance makes Vzz more positive, but uneven p orbitals, which aren't counted, often outweigh it."]}, "run_times": {"this_property": ["r²SCAN single point with electric field gradients, 2 runs (8 atoms): 8 s (1,372 k-points) and 11 s (2,916 k-points) on 4 vCPUs (AMD EPYC).", "r²SCAN single point (8 atoms, 686 k-points): 6 s on 4 vCPUs (AMD EPYC).", "Together these used 1.7 vCPU-minutes."]}}